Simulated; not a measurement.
{"formula": "SbNS2Cl6", "space_group": "Immm", "property": "effective masses", "method": {"name": "r²SCAN+rVV10 without spin–orbit coupling or phonons, as the bare bands' conductivity masses, averaged over each edge's carriers at 300 K", "program": "The DFT code and BoltzTraP2 26.3.1", "known_error": "We have no test on crystals of molecules, whose masses depend strongly on the functional, and whose real carriers often hop as small polarons."}, "notes": ["A carrier's mass is the harmonic mean over directions.", "The distance to the next band is the least at one k-point, among the states within 0.1 eV of the edge.", "Coordinates of k are in the reciprocal axes of the conventional cell."], "caution": "Some of these results are doubtful; see the notes after them.", "structure": {"cell": {"a": 6.994, "b": 7.884, "c": 9.14}, "sites": [["Sb", "2a", 0, 0, 0], ["N", "2c", 0.5, 0.5, 0], ["S", "4h", 0, 0.1894, 0.5], ["Cl", "4g", 0, 0.3014, 0], ["Cl", "8m", 0.2452, 0, 0.1834]], "relaxed_in": "r²SCAN+rVV10", "starting_structure": "a measured one from the Crystallography Open Database"}, "values": {"electron_mass_mₑ": 0.62, "electron_masses_by_direction_mₑ": {"along b": 0.46, "along a": 0.62, "along c": 0.94}, "electron_density_of_states_mass_mₑ": 0.62, "effective_density_of_conduction_states_at_300_K_per_cm3": 1.2e+19, "conduction_bottom_at": "Γ", "distance_to_the_next_conduction_band_eV": 0.35, "hole_mass_mₑ": 1.6, "hole_masses_by_direction_mₑ": {"along b": 1.3, "along a": 1.3, "along c": 2.8}, "hole_density_of_states_mass_mₑ": 2.2, "effective_density_of_valence_states_at_300_K_per_cm3": 8.4e+19, "valence_top_at": "Γ", "distance_to_the_next_valence_band_eV": 0.07}, "ground_state": {"method": "r²SCAN+rVV10", "program": "dft", "energy_above_hull_meV_per_atom": 72, "magnetic_order": "none"}, "notes_on_the_results": {"notes": ["HSE06 puts the valence top near k = (0, 0.52, 0.1), so the holes' masses may differ from these.", "The remaining notes are on the crystal's structure and ground state.", "In our tests on crystals of molecules, so narrow a gap in r²SCAN+rVV10 was typically 25 to 40% narrower than HSE06's, which may itself be too narrow."]}, "run_times": {"this_property": ["r²SCAN+rVV10 single point with band energies, 2 runs (10 atoms, 45 k-points): 11 s (bands at 46 k-points) and 11 s (bands at 29 k-points) on 4 vCPUs (AMD EPYC).", "r²SCAN+rVV10 single point with band energies, 4 runs (10 atoms, 45 k-points): from 9 s (bands at 320 k-points) to 16 s (bands at 239 k-points) on 16 vCPUs (AMD EPYC), summing to 52 s.", "BoltzTraP2, band interpolation and Boltzmann transport (10 atoms, 6 bands, 537 irreducible k-points): 22 s on 4 vCPUs (AMD EPYC).", "Together these used 17 vCPU-minutes."]}}